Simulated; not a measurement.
{"film": "amorphous In–Zn oxide (In:Zn = 2:1)", "defect": "one H in an oxygen vacancy", "method": "Plane-wave PAW DFT in VASP 6.6.1, with the potentials In_d, Ga_d_GW, Zn, O and H, at 450 eV, in a periodic amorphous cell of about 72 metal atoms, made self-consistent at the one k-point (¼, ¼, ¼). Each run begins with a rough one in PBEsol, which in a charged cell gives a BRMIX warning, as it starts from neutral atoms. Every run is a single point at a structure that r²SCAN relaxed in our DFT code, in a cell that a learned potential had quenched. A defect's structure is a minimum from a search about one site. It needn't be the lowest there, nor its charge the stable one. The cell has one defect for about 100 O, and a uniform background cancels any charge. Its O are matched to the perfect film's by the least movement, which also names any vacant site, and a distance from the defect is from the nearest of that site and its H. r²SCAN and LAK are meta-GGAs, and HSE06 is a screened hybrid. A quadrupole coupling, as NMR sees it, is C_Q = eQV_zz/h, where V_zz is the largest principal value in size of the electric field gradient at the nucleus, with the atoms at rest and no spin. η is that tensor's asymmetry, from 0 to 1, and near 1 the sign of C_Q means little. Q is 2.85783 for ²H, −25.58 for ¹⁷O, 772 for ¹¹⁵In, 107 for ⁷¹Ga and 122 for ⁶⁷Zn, in mb (Pyykkö, Mol. Phys. 116, 1328, 2018), the last good to 8%. The cores are frozen, so their polarisation is left out. The atoms described are any H, any hydroxyl's O, the nearest metal to any H on metal and, where electrons are trapped, the nearby metal or pair of metals whose spheres gain most s electrons in r²SCAN. Beside an H, those must also match the metals that hold the electrons in our DFT code. If that leaves no O or no metal, the most changed one is added, which is that within 4 Å whose 1s level the defect moves most, up or down. In, Ga and Zn count as bonded to O within 2.65, 2.35 and 2.5 Å, and to H within 2.45, 2.2 and 2.25, and H to O within 1.3.", "film's_making": "The film is modelled by 8 cubic, periodic and stoichiometric cells of 168 atoms, with no surface and no hydrogen of their own. A learned potential cooled each from a melt, at 30 K/ps from 1,900 to 700 K, at no pressure. Most compositions were cooled more slowly, but those like this one then tend to crystallise. r²SCAN relaxed the cells to zero pressure, though a cube keeps a shear stress of about 1 GPa, and aged them: it put a vacancy (neutral, and +2) or a proton at each O, or a hydride beside each metal atom, relaxed, undid that and relaxed again, and kept any form that was over 0.04 eV lower with no O–O or metal–metal bond. A wider search can still find lower ones. A sputtered or ALD film isn't made so, and its structure may differ.", "known_errors": "Against PySCF's r²SCAN with all electrons in 11 small molecules, the gradients at In, Ga and Zn were on average 10 to 12% too small with the usual potentials, and 2 to 4% with semicore ones, which free the next s and p shells. With either they were about 4% too small at O, and 3% too large at H. In four cells of amorphous InGaZnO₄, semicore potentials raised In's by 10%, Ga's by 9% and Zn's by 4%. No value here is corrected for that. In five defects' cells with the usual potentials, a cutoff of 600 eV or four k-points moved an element's in r²SCAN by under 1% on average. No larger cell was tried, and no second code has repeated a film.", "lab_check": "Against seven measured couplings of Zn, Ga and O in crystalline oxides and hydroxides, r²SCAN's median miss was 20%, which misses our bar of 15%, LAK's 20% and HSE06's 18%. r²SCAN's were 20 to 26% too small at three Ga, 43% at the one Zn, and up to 17% too large at three O. With semicore potentials, which we tried afterwards, its median miss was 18%. We found none at In or H, or in a film.", "series": "Quadrupole couplings: single H atoms in oxygen vacancies in amorphous In–Zn oxide (In:Zn = 2:1)", "cell": {"name": "cell 1, site 108", "atoms_with_no_defect": "In48 Zn24 O96", "side_Å": 13.05, "film's_density_g/cm³": 6.48}, "charge": "−1", "hydrogen_is": "H on metal", "metals_about_the_vacant_site_in_the_perfect_film": "In2Zn2", "atoms_within_4_Å_of_the_defect_or_described_below,_by_their_numbers_in_this_cell,_xyz_in_Å": "the vacant site: -0.82 -0.48 -1.48; H 167: 0.00 0.00 0.00; Zn 66: -2.33 0.38 -1.73; Zn 69: -0.64 -1.61 0.49; In 45: -0.61 -1.51 -2.95; In 30: 0.99 0.90 -1.38; Zn 51: -1.14 1.09 1.46; O 93: 1.37 -0.87 -2.46; O 132: -1.40 -0.75 2.06; O 97: -2.16 1.67 -0.10; O 160: 0.54 2.72 -0.35; O 88: 0.91 -2.65 -0.05; O 92: 2.81 0.52 -0.35; O 157: -2.31 -2.60 0.05; O 164: -1.97 2.10 -2.76; O 150: -3.91 -0.70 -1.12; O 154: 0.28 2.01 2.40; O 165: -2.25 -2.96 -3.10; In 19: 2.63 -1.77 -1.05; Zn 55: -3.46 -2.52 -1.70; O 148: 1.87 -0.91 2.73; Zn 65: -1.21 3.07 -1.19; In 8: 1.90 2.75 1.21; Zn 56: -0.50 2.15 -4.02; O 84: 0.51 -3.61 -2.95; O 143: 1.21 2.31 -2.93; O 130: -1.00 -1.39 -5.16; In 23: 3.55 -0.22 1.59", "about_this_form": ["This form is a minimum in r²SCAN, but not in HSE06. Relaxing it in HSE06 in our DFT code led to another structure, with a move of 0.7 Å and a formation energy about 0.1 eV lower. All values here, HSE06's included, are at r²SCAN's structure.", "In r²SCAN this form's highest filled level lies over the conduction edge or within 0.3 eV of it, so in a larger cell the band may take its electrons.", "Its H is bonded as at charge +1, and metals nearby trap the two further electrons. Except in Ga-rich films with no In, such forms nearly always lie over their site's form at +1 in HSE06, even with the Fermi level at the conduction edge."], "nuclei": [{"nucleus": "²H of atom 167", "is": "an H on metal", "neighbours_(and_how_many_O_each_metal_has)": "Zn at 1.80 Å (3 O), In at 1.92 Å (4 O), Zn at 2.15 Å (4 O); nearest O at 2.60 and 2.73 Å", "C_Q_MHz": {"r²SCAN": 0.049, "LAK": 0.05, "HSE06": 0.051}, "η": {"r²SCAN": 0.44, "LAK": 0.44, "HSE06": 0.44}}, {"nucleus": "¹⁷O of atom 97", "is": "the most changed O within 4 Å", "neighbours_(and_how_many_O_each_metal_has)": "Zn at 1.96 Å (4 O), Zn at 2.01 Å (4 O), Zn at 2.09 Å (3 O), In at 2.11 Å (5 O)", "from_the_defect_Å": 2.73, "in_the_perfect_film": "Zn at 1.97 Å (4 O), Zn at 1.98 Å (5 O), Zn at 1.99 Å (4 O), In at 2.06 Å (5 O)", "moved_from_there_Å": 0.27, "in_the_perfect_film_in_r²SCAN": {"C_Q_MHz": -0.86, "η": 0.9}, "C_Q_MHz": {"r²SCAN": 1.29, "LAK": 1.24, "HSE06": 1.35}, "η": {"r²SCAN": 0.34, "LAK": 0.33, "HSE06": 0.41}}, {"nucleus": "⁶⁷Zn of atom 69", "is": "the nearest metal to an H on metal", "neighbours": "O at 1.94, 1.95 and 1.99 Å; H at 1.80 Å; nearest metal Zn at 2.92 Å", "from_the_defect_Å": 1.8, "in_the_perfect_film": "O at 1.95, 1.96, 1.97 and 2.04 Å; nearest metal Zn at 3.05 Å", "moved_from_there_Å": 0.26, "in_the_perfect_film_in_r²SCAN": {"C_Q_MHz": -14.3, "η": 0.94}, "C_Q_MHz": {"r²SCAN": 31.1, "LAK": 31.7, "HSE06": 31.5}, "η": {"r²SCAN": 0.53, "LAK": 0.51, "HSE06": 0.56}}, {"nucleus": "¹¹⁵In of atom 45", "is": "a metal with a share of the trapped electrons", "neighbours": "O at 2.14, 2.19, 2.24 and 2.38 Å; nearest metal Zn at 2.84 Å", "from_the_defect_Å": 1.81, "in_the_perfect_film": "O at 2.09, 2.12, 2.13, 2.17 and 2.19 Å; nearest metal Zn at 3.09 Å", "moved_from_there_Å": 0.43, "s_electrons_gained_in_r²SCAN": 0.13, "in_the_perfect_film_in_r²SCAN": {"C_Q_MHz": -244, "η": 0.91}, "C_Q_MHz": {"r²SCAN": 282, "LAK": 287, "HSE06": 305}, "η": {"r²SCAN": 0.43, "LAK": 0.31, "HSE06": 0.33}}, {"nucleus": "⁶⁷Zn of atom 66", "is": "a metal with a share of the trapped electrons", "neighbours": "O at 2.01, 2.04 and 2.09 Å; nearest metal In at 2.84 Å", "from_the_defect_Å": 1.75, "in_the_perfect_film": "O at 1.95, 1.96, 1.99 and 2.05 Å; nearest metal Zn at 2.84 Å", "moved_from_there_Å": 0.3, "s_electrons_gained_in_r²SCAN": 0.05, "in_the_perfect_film_in_r²SCAN": {"C_Q_MHz": 17.0, "η": 0.77}, "C_Q_MHz": {"r²SCAN": 22.9, "LAK": 23.5, "HSE06": 23.6}, "η": {"r²SCAN": 0.68, "LAK": 0.61, "HSE06": 0.65}}], "other_atoms_within_4_Å": {"columns": "the atom (and its neighbours), its distance from the defect in Å, C_Q in MHz in the perfect film in r²SCAN, the same here in r²SCAN, LAK and HSE06, and η here in r²SCAN", "rows": ["In 30 (4 O and 1 H, was 5 O) 1.92 -212 263 260 278 0.30", "Zn 51 (4 O and 1 H, was 5 O) 2.15 21.3 24.4 25.0 24.8 0.36", "O 93 (In3) 2.44 3.68 4.04 3.74 4.36 0.44", "O 132 (InZn2) 2.60 4.26 3.67 3.40 3.81 0.80", "O 160 (In3Zn, was In2Zn2) 2.80 -2.14 3.19 3.03 3.24 0.66", "O 88 (In2Zn2) 2.80 1.44 -1.69 -1.58 -1.72 0.83", "O 92 (In4) 2.88 3.04 2.38 2.21 2.54 0.22", "O 157 (In2Zn2) 3.01 2.55 2.67 2.51 2.84 0.12", "O 164 (InZn3) 3.10 -2.46 -2.16 -2.10 -2.35 0.95", "O 150 (InZn3) 3.11 -1.54 1.35 1.22 1.32 0.54", "O 154 (In3Zn) 3.15 -1.54 0.71 0.77 0.61 0.66", "O 165 (In2Zn2) 3.29 -1.49 -1.04 -1.01 1.21 0.93", "In 19 (6 O) 3.34 -247 -302 -302 -320 0.70", "Zn 55 (4 O) 3.34 19.2 21.7 22.2 22.4 0.95", "O 148 (In3) 3.43 4.06 3.98 3.66 4.22 0.48", "Zn 65 (4 O) 3.51 30.6 38.4 39.1 38.8 0.33", "In 8 (5 O) 3.56 298 212 210 222 0.55", "Zn 56 (4 O) 3.67 -21.4 -20.2 -20.7 -21.1 0.84", "O 84 (In3Zn) 3.71 2.87 2.81 2.61 2.99 0.50", "O 143 (In2Zn2) 3.75 1.73 2.52 2.39 2.54 0.70", "O 130 (In4) 3.80 -2.51 -1.70 -1.66 -1.68 0.88", "In 23 (6 O) 3.89 -193 -157 -157 -165 0.73"]}, "run_times": ["r²SCAN ground state, with core levels and field gradients, in VASP, 2 runs (168 atoms): 677 to 982 s each on 16 vCPUs (AMD EPYC).", "LAK ground state, with core levels and field gradients, in VASP (168 atoms): 504 s on 16 vCPUs (AMD EPYC).", "HSE06 ground state, with core levels and field gradients, in VASP (168 atoms): 2,928 s on 16 vCPUs (AMD EPYC)."]}